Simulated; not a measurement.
{"formula": "Ag4AlSn", "space_group": "P4/mmm", "property": "Bader charges", "method": {"name": "r²SCAN, with Bader's analysis of the density", "program": "our DFT code", "known_error": "In our tests on over 100 crystals, our DFT code's and VASP's mean charges of an element differed by 0.01 e in the median, and by about 0.3 e at most, in perchlorates, where our DFT code's match a calculation with all the electrons."}, "notes": ["Sites are numbered by element in the order of the structure's list, and are given only where an element's atoms differ by 0.05 e or more.", "A Bader charge is not an oxidation state: in a salt it's usually smaller, and in an alloy it also counts how the atoms share the space.", "Our own script averages the atoms' charges, and gives any maximum of the density on a bond between two like atoms of a non-metal or metalloid to those atoms.", "Electrons between the atoms, as in an electride, count as an atom's unless the density has a maximum there.", "The values leave out spin–orbit coupling.", "The remaining notes are on the crystal's structure and ground state.", "r²SCAN puts grey tin, the reference for Sn, about 0.1 eV per atom too far below white tin, the metal (against the real difference in Mehl et al., arXiv:2010.07168). So a metal's formation energy can be about 0.1 eV too high for each Sn atom, as our fit to measured intermetallics also finds, with a wide scatter. That changes its energy above the hull only where elemental Sn is a competing phase."], "structure": {"cell": {"a": 3.172, "c": 10.86}, "sites": [["Ag", "2g", 0, 0, 0.3076], ["Ag", "2h", 0.5, 0.5, 0.14], ["Al", "1a", 0, 0, 0], ["Sn", "1d", 0.5, 0.5, 0.5]], "relaxed_in": "r²SCAN", "starting_structure": "a calculated one from the Alexandria database"}, "values": {"mean_charges_e": {"Ag": -0.35, "Al": 1.31, "Sn": 0.1}, "charges_of_unlike_sites_e": {"Ag1": -0.08, "Ag2": -0.63}, "mean_basin_volumes_Å3": {"Ag": 19.2, "Al": 9.8, "Sn": 22.7}}, "ground_state": {"method": "r²SCAN", "program": "our DFT code", "energy_above_hull_meV_per_atom": 92, "magnetic_order": "none"}, "run_times": {"this_property": ["Our DFT code, r²SCAN single point with Bader charges (6 atoms, 768 k-points): 18 s on 4 vCPUs (AMD EPYC)."]}}